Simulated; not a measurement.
{"formula": "In4SiS4", "space_group": "Cc", "property": "piezoelectric response", "method": {"name": "r²SCAN+rVV10, from the Berry phases and stresses of strained cells, the Born charges and the vibrations at Γ, at 0 K, with the response to a field in r²SCAN", "program": "dft", "known_error": "In our tests of r²SCAN on three crystals like wurtzite, d₃₃ was 2 to 20% from the measured one, and a soft crystal's coefficients, or those whose electrons' and atoms' parts largely cancel, can be much further off."}, "notes": ["The coefficients are the independent ones of one domain, in Voigt's notation, with x along a and y in the plane of a and b. e is for a held strain, and d for a free crystal. Both change sign in the inverted crystal."], "caution": "Some of these results are doubtful; see the notes after them.", "structure": {"cell": {"a": 13.619, "b": 10.829, "c": 6.843, "beta": 115.15}, "sites": [["In", "4a", 0, 0.1101, 0], ["In", "4a", 0.1755, 0.3877, 0.2787], ["In", "4a", 0.0449, 0.3902, 0.5886], ["In", "4a", 0.2329, 0.1072, 0.4587], ["Si", "4a", 0.3114, 0.2576, 0.9741], ["S", "4a", 0.1522, 0.19, 0.7898], ["S", "4a", 0.3097, 0.4426, 0.0816], ["S", "4a", 0.4018, 0.2462, 0.7841], ["S", "4a", 0.3974, 0.1483, 0.2538]], "relaxed_in": "r²SCAN+rVV10", "starting_structure": "a guess, made by putting other elements into another crystal's structure, and relaxing or resizing it with learned potentials"}, "values": {"largest_longitudinal_e_C_per_m2": 0.64, "largest_longitudinal_d_pC_per_N": 25.1, "largest_shear_d_pC_per_N": null, "size_of_hydrostatic_d_pC_per_N": 5.9, "largest_longitudinal_g_mV_m_per_N": 74.8, "largest_thickness_coupling_k2_percent": 2.5, "largest_shear_thickness_coupling_k2_percent": null, "largest_clamped_film_e31f_C_per_m2": 0.61, "largest_harvesting_figure_GPa": 1.4, "e_C_per_m2": {"e11": -0.36, "e12": 0.04, "e13": 0.05, "e15": -0.4, "e24": -0.25, "e26": -0.06, "e31": -0.45, "e32": -0.15, "e33": 0.11, "e35": 0.13}, "d_pC_per_N": null, "elastic_constants_GPa": {"C11": 46.1, "C12": 11.3, "C13": 24.3, "C22": 41.3, "C23": 12.6, "C33": 36.7, "C44": 8.1, "C55": 17.0, "C66": 9.9, "C15": -0.4, "C25": 2.6, "C35": 5.1, "C46": 4.2}}, "ground_state": {"method": "r²SCAN+rVV10", "program": "dft", "energy_above_hull_meV_per_atom": 93, "magnetic_order": "none"}, "notes_on_the_results": {"notes": ["The longitudinal e is largest in size along (x, y, z) = (0.92, 0.00, 0.40), at −0.64 C/m². Of that, +0.14 comes from the electrons with the atoms held, and −0.78 from the atoms' shifts.", "A plate's most nearly longitudinal thickness vibration has a coupling k² of up to 2.5%, with the plate's normal along (x, y, z) = (0.94, 0.00, 0.35). Along it, the static permittivity with the cell held is 35.5, and the stiffness against stretching is 49 GPa. A shear thickness vibration's k² is too unsure to count as a result, since a small error in the forces would change it by more than a quarter.", "In a film that its substrate holds in the plane, the transverse coefficient e₃₁,f, which is the charge on its faces for a stretch in the plane, is up to 0.61 C/m² in size, with the film's normal along (x, y, z) = (0.24, 0.00, 0.97). With that normal, e₃₁,f is −0.61 C/m² for a stretch along (x, y, z) = (0.97, 0.00, −0.24), against −0.17 for one across that. Of the −0.61, +0.18 comes from the electrons with the atoms held, and −0.79 from the atoms' shifts. The harvesting figure e₃₁,f²/ε is up to 1.4 GPa, with the normal along (x, y, z) = (0.23, 0.00, 0.97), where the film's relative permittivity is 29.4.", "The strain coefficients d are too unsure to count one by one, since together they would change by more than a quarter with C₁₁, C₂₂, … C₆₆ each 1 GPa stiffer and the vibrations stiffer by their likely error. Most of that change comes from the vibrations, the lowest of which is at 27 cm⁻¹. So stiffened, the largest shear coefficient would be 35.0 pC/N. The largest longitudinal d is less sensitive, and is 25.1 pC/N in size, with the field along (x, y, z) = (0.95, 0.00, 0.32). A plate's largest voltage coefficient g is less sensitive, and is 74.8 mV m/N in size, with the field along (x, y, z) = (0.94, 0.00, 0.35). The hydrostatic coefficient, which is the polarisation that an equal pressure on all sides gives, is less sensitive, and is 5.9 pC/N in size.", "Those oversensitive figures came out as follows: the shear k² 5.5% and the largest shear coefficient 47.1 pC/N.", "A run warned that its k-mesh is coarse for the Berry phase, since the states at two neighbouring points overlap by only 0.78. So e and the figures that follow from it may be off, by an amount that we haven't tested.", "The remaining notes are on the crystal's structure and ground state.", "The crystal's relaxation moved far from the starting structure.", "At its size, the gap in r²SCAN+rVV10 is typically 20 to 40% too narrow, by our tests, and can be under half the real one."]}, "run_times": {"this_property": ["r²SCAN+rVV10 finite-difference Γ-point phonons with their ground state, 2 runs (18 atoms): 13 min (60 k-points) and 18 min (196 k-points) on 16 vCPUs.", "r²SCAN DFPT permittivity and Born charges with their ground state (18 atoms, 60 k-points, further k-points of its own for the field's response): 3.4 min on 16 vCPUs (Intel Xeon).", "r²SCAN+rVV10 single point with Berry-phase polarisation, 9 runs (18 atoms, 80 k-points): 9 to 36 s each on 16 vCPUs, summing to 4.0 min.", "Together these used 10 vCPU-hours."]}}